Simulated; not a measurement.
{"series": "The ions of Hf(AsH3)X4, in the gas", "what_changes": "the ligand X", "about": "These values are gathered from the members' own records, and the series may have further members that aren't given here. A pair of members is compared in the methods that have both. The methods disagree on it if two put it in opposite orders, each by more than any stated margin, and it's otherwise too close to tell if one is within that margin. Signs are counted likewise. A percentage is null where the mean size is within the margin. Agreement between methods doesn't show that they're right.", "quantities": [{"quantity": "the vertical ionisation energy, in eV", "methods_and_checks": ["Single points in PySCF, in a triple-zeta basis with diffuse functions (quadruple zeta for CCSD(T)), on ωB97X-D3(BJ) structures, with a shared spin–orbit shift and, unless the value is vertical, zero-point energy. A member may never have been made. The check that follows covers only the members that are marked as within it. On 24 measured vertical ionisation energies of transition metals' compounds (d⁰ and d¹⁰ halides and oxides, metallocenes and two carbonyls), ωB97M-V is off by a mean of 0.22 eV (2.3%), which passes the limit of 5% that was set beforehand, as do its trends."], "members": [{"member": "HfF4(AsH3) (X = F)", "ωB97M-V": 11.46, "PBE0-D3(BJ)": 11.3, "r²SCAN-D4": 11.07, "B2GP-PLYP-D3(BJ)": 11.47, "CCSD(T)": 11.56}, {"member": "HfCl4(AsH3) (X = Cl)", "ωB97M-V": 10.45, "PBE0-D3(BJ)": 10.12, "r²SCAN-D4": 9.9, "B2GP-PLYP-D3(BJ)": 10.36, "CCSD(T)": 10.54}, {"member": "Hf(OMe)4(AsH3) (X = OMe, methoxo)", "ωB97M-V": 9.31, "PBE0-D3(BJ)": 8.72, "r²SCAN-D4": 8.29, "B2GP-PLYP-D3(BJ)": 9.08}], "agreement": {"margin": 0.05, "all methods": {"on_each_member's_sign": {"agree": 3, "disagree": 0}, "on_each_pair's_order": {"agree": 3, "disagree": 0}}, "PBE0-D3(BJ) against ωB97M-V": {"on_each_member's_sign": {"agree": 3, "disagree": 0}, "on_each_pair's_order": {"agree": 3, "disagree": 0}, "mean_difference": -0.36, "mean_absolute_difference_as_percent_of_the_mean_size": 3.5, "mean_absolute_difference_in_changes_between_members_as_percent_of_their_mean_size": 20.0}, "r²SCAN-D4 against ωB97M-V": {"on_each_member's_sign": {"agree": 3, "disagree": 0}, "on_each_pair's_order": {"agree": 3, "disagree": 0}, "mean_difference": -0.653, "mean_absolute_difference_as_percent_of_the_mean_size": 6.3, "mean_absolute_difference_in_changes_between_members_as_percent_of_their_mean_size": 29.3}, "B2GP-PLYP-D3(BJ) against ωB97M-V": {"on_each_member's_sign": {"agree": 3, "disagree": 0}, "on_each_pair's_order": {"agree": 3, "disagree": 0}, "mean_difference": -0.103, "mean_absolute_difference_as_percent_of_the_mean_size": 1.1, "mean_absolute_difference_in_changes_between_members_as_percent_of_their_mean_size": 11.2}, "CCSD(T) against ωB97M-V": {"on_each_member's_sign": {"agree": 2, "disagree": 0}, "on_each_pair's_order": {"agree": 1, "disagree": 0}, "mean_difference": 0.095, "mean_absolute_difference_as_percent_of_the_mean_size": 0.9, "mean_absolute_difference_in_changes_between_members_as_percent_of_their_mean_size": 1.0}}}, {"quantity": "the adiabatic ionisation energy, in eV", "methods_and_checks": ["Single points in PySCF, in a triple-zeta basis with diffuse functions (quadruple zeta for CCSD(T)), on ωB97X-D3(BJ) structures, with a shared spin–orbit shift and, unless the value is vertical, zero-point energy. A member may never have been made. Each ion has the lowest form that any start reached. Other isomers weren't searched for, and may lie lower. The check that follows covers only the members that are marked as within it. On 23 measured adiabatic ionisation energies of transition metals' compounds (small oxides, carbonyls, Cp compounds and three monofluorides), ωB97M-V is off by a mean of 0.22 eV (2.9%), which passes the limit of 5% that was set beforehand, as do its trends."], "members": [{"member": "HfF4(AsH3) (X = F)", "note": "HfF4(AsH3)⁺ has 1 stretched or broken Hf–As bond (4.43 Å). Without the long bond, its pieces are HfF4 (Hirshfeld charge +0.17) and AsH3 (Hirshfeld charge +0.83). So this value isn't comparable with an intact ion's.", "ωB97M-V": 9.61, "PBE0-D3(BJ)": 9.57, "r²SCAN-D4": 9.58, "B2GP-PLYP-D3(BJ)": 9.66, "CCSD(T)": 9.61}, {"member": "HfCl4(AsH3) (X = Cl)", "note": "HfCl4(AsH3)⁺ has 1 stretched or broken Hf–As bond (3.97 Å). Without the long bond, its pieces are HfCl4 (Hirshfeld charge +0.33) and AsH3 (Hirshfeld charge +0.68). They share the spin, and are closest at Cl and As (2.81 Å). DFT tends to favour such a sharing of the charge falsely. So this value isn't comparable with an intact ion's.", "ωB97M-V": 9.44, "PBE0-D3(BJ)": 9.36, "r²SCAN-D4": 9.32, "B2GP-PLYP-D3(BJ)": 9.51, "CCSD(T)": 9.5}, {"member": "Hf(OMe)4(AsH3) (X = OMe, methoxo)", "note": "Hf(OMe)4(AsH3)⁺ has 1 stretched or broken As–H bond (2.88 Å) and 1 new O–H contact at a bonding distance (0.97 Å). So this value isn't comparable with an intact ion's.", "ωB97M-V": 7.27, "PBE0-D3(BJ)": 7.22, "r²SCAN-D4": 7.24, "B2GP-PLYP-D3(BJ)": 7.23}], "agreement": {"margin": 0.05, "all methods": {"on_each_member's_sign": {"agree": 3, "disagree": 0}, "on_each_pair's_order": {"agree": 3, "disagree": 0}}, "PBE0-D3(BJ) against ωB97M-V": {"on_each_member's_sign": {"agree": 3, "disagree": 0}, "on_each_pair's_order": {"agree": 3, "disagree": 0}, "mean_difference": -0.0567, "mean_absolute_difference_as_percent_of_the_mean_size": 0.6, "mean_absolute_difference_in_changes_between_members_as_percent_of_their_mean_size": 1.7}, "r²SCAN-D4 against ωB97M-V": {"on_each_member's_sign": {"agree": 3, "disagree": 0}, "on_each_pair's_order": {"agree": 3, "disagree": 0}, "mean_difference": -0.06, "mean_absolute_difference_as_percent_of_the_mean_size": 0.7, "mean_absolute_difference_in_changes_between_members_as_percent_of_their_mean_size": 3.8}, "B2GP-PLYP-D3(BJ) against ωB97M-V": {"on_each_member's_sign": {"agree": 3, "disagree": 0}, "on_each_pair's_order": {"agree": 3, "disagree": 0}, "mean_difference": 0.0267, "mean_absolute_difference_as_percent_of_the_mean_size": 0.6, "mean_absolute_difference_in_changes_between_members_as_percent_of_their_mean_size": 4.7}, "CCSD(T) against ωB97M-V": {"on_each_member's_sign": {"agree": 2, "disagree": 0}, "on_each_pair's_order": {"agree": 1, "disagree": 0}, "mean_difference": 0.03, "mean_absolute_difference_as_percent_of_the_mean_size": 0.3, "mean_absolute_difference_in_changes_between_members_as_percent_of_their_mean_size": 35.3}}}, {"quantity": "the adiabatic electron affinity, in eV", "methods_and_checks": ["Single points in PySCF, in a triple-zeta basis with diffuse functions (quadruple zeta for CCSD(T)), on ωB97X-D3(BJ) structures, with a shared spin–orbit shift and, unless the value is vertical, zero-point energy. A member may never have been made. Each ion has the lowest form that any start reached. Other isomers weren't searched for, and may lie lower. The check that follows covers only the members that are marked as within it. On 36 measured adiabatic electron affinities of transition metals' compounds (mostly oxides and carbonyls, with only two halides), ωB97M-V is off by a mean of 0.20 eV (9.8%), which passes the limit of 12% that was set beforehand, as do its trends."], "members": [{"member": "HfF4(AsH3) (X = F)", "ωB97M-V": 0.22, "PBE0-D3(BJ)": 0.42, "r²SCAN-D4": 0.5, "B2GP-PLYP-D3(BJ)": 0.27, "CCSD(T)": 0.28}, {"member": "HfCl4(AsH3) (X = Cl)", "ωB97M-V": 1.09, "PBE0-D3(BJ)": 1.09, "r²SCAN-D4": 1.11, "B2GP-PLYP-D3(BJ)": 0.99, "CCSD(T)": 1.05}, {"member": "Hf(OMe)4(AsH3) (X = OMe, methoxo)", "note": "Hf(OMe)4(AsH3)⁻ has 1 stretched or broken As–H bond (2.16 Å) and 1 new Hf–H contact at a bonding distance (2.03 Å). So this value isn't comparable with an intact ion's.", "ωB97M-V": 0.07, "PBE0-D3(BJ)": 0.14, "r²SCAN-D4": 0.26, "B2GP-PLYP-D3(BJ)": -0.02}], "agreement": {"margin": 0.05, "all methods": {"on_each_member's_sign": {"agree": 2, "disagree": 0, "too_close_to_tell": 1}, "on_each_pair's_order": {"agree": 3, "disagree": 0}}, "PBE0-D3(BJ) against ωB97M-V": {"on_each_member's_sign": {"agree": 3, "disagree": 0}, "on_each_pair's_order": {"agree": 3, "disagree": 0}, "mean_difference": 0.09, "mean_absolute_difference_as_percent_of_the_mean_size": 19.6, "mean_absolute_difference_in_changes_between_members_as_percent_of_their_mean_size": 19.6}, "r²SCAN-D4 against ωB97M-V": {"on_each_member's_sign": {"agree": 3, "disagree": 0}, "on_each_pair's_order": {"agree": 3, "disagree": 0}, "mean_difference": 0.163, "mean_absolute_difference_as_percent_of_the_mean_size": 35.5, "mean_absolute_difference_in_changes_between_members_as_percent_of_their_mean_size": 25.5}, "B2GP-PLYP-D3(BJ) against ωB97M-V": {"on_each_member's_sign": {"agree": 2, "disagree": 0, "too_close_to_tell": 1}, "on_each_pair's_order": {"agree": 3, "disagree": 0}, "mean_difference": -0.0467, "mean_absolute_difference_as_percent_of_the_mean_size": 17.4, "mean_absolute_difference_in_changes_between_members_as_percent_of_their_mean_size": 14.7}, "CCSD(T) against ωB97M-V": {"on_each_member's_sign": {"agree": 2, "disagree": 0}, "on_each_pair's_order": {"agree": 1, "disagree": 0}, "mean_difference": 0.01, "mean_absolute_difference_as_percent_of_the_mean_size": 7.6, "mean_absolute_difference_in_changes_between_members_as_percent_of_their_mean_size": 11.5}}}, {"quantity": "the peak of the total cross section for ionisation by electrons, in Å²", "methods_and_checks": ["The binary-encounter-Bethe (BEB) model, on PySCF's Hartree–Fock orbitals with its threshold moved to DFT's ionisation energy, or on G₀W₀'s levels from ωB97X-D3(BJ). Both have core potentials beyond Ne. On 1 measured peak cross section of a transition metal's compound, BEB on Hartree–Fock's levels is off by 0.30 Å² (2.0%), but that is too few to judge."], "members": [{"member": "HfF4(AsH3) (X = F)", "BEB on Hartree–Fock's levels": 11.0, "BEB on G₀W₀'s levels": 12.8}, {"member": "HfCl4(AsH3) (X = Cl)", "BEB on Hartree–Fock's levels": 20.1, "BEB on G₀W₀'s levels": 22.9}, {"member": "Hf(OMe)4(AsH3) (X = OMe, methoxo)", "BEB on Hartree–Fock's levels": 25.7, "BEB on G₀W₀'s levels": 29.9}], "agreement": {"BEB on G₀W₀'s levels against BEB on Hartree–Fock's levels": {"on_each_member's_sign": {"agree": 3, "disagree": 0}, "on_each_pair's_order": {"agree": 3, "disagree": 0}, "mean_difference": 2.93, "mean_absolute_difference_as_percent_of_the_mean_size": 15.5, "mean_absolute_difference_in_changes_between_members_as_percent_of_their_mean_size": 16.3}}}, {"quantity": "the mean static electronic polarisability, in Å³", "methods_and_checks": ["ωB97M-V without its VV10 term, in PySCF, with all electrons in x2c-TZVPPall and diffuse functions. The polarisability is the electronic part alone, from the dipole in small static fields. The check that follows covers only the members that are marked as within it. On 16 measured polarisabilities (of hydrides, halides, three metallocenes and OsO4), ωB97M-V is off by a mean of 0.31 Å³ (3.6%), which passes the limit of 6% that was set beforehand, as do its trends."], "members": [{"member": "HfF4(AsH3) (X = F)", "ωB97M-V": 10.1}, {"member": "HfCl4(AsH3) (X = Cl)", "ωB97M-V": 19.2}, {"member": "Hf(OMe)4(AsH3) (X = OMe, methoxo)", "ωB97M-V": 21.7}]}]}